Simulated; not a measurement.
{"formula": "NaPb2GaO6", "space_group": "R3", "property": "relaxed structure and formation energy", "method": {"name": "r²SCAN", "program": "dft", "known_error": "On oxides and halides in our tests, it missed measured formation enthalpies by 0.07 eV per atom and volumes by 1% on average. Its competing phases and elements may have used any of our builds. Put on one zero, their energies agreed within 0.13 meV per atom in nine of ten, but about one magnetic run in fifty ended in another state."}, "notes": ["A learned potential took the relaxation's first steps, and DFT finished it. No distortion of lower symmetry was looked for, except any that an order of spins or orbitals brings, so the crystal may be unstable against one.", "The values with spin–orbit coupling rest on a further run, with no atom moved. All the others leave it out. In our tests on four compounds of Pb, formation energies lay 0.12 eV per atom below measured enthalpies on average without the coupling, and 0.03 below with it.", "The hull is built from a list of measured and predicted phases of these elements, in the same method. Most of those were relaxed by a learned potential and then loosely by DFT, which in a few left the potential's cell as it was.", "Without spin–orbit coupling, which lowers free atoms of Tl, Pb, Bi and Po, the cohesive energy is too high.", "A label such as Pb1 counts that element's sites, in the structure's order.", "The formation energy is relative to bcc Na, fcc Pb, α-Ga and O₂ molecules.", "Our list of phases has no other structure of this formula, so none was compared."], "structure": {"cell": {"a": 5.463, "c": 14.597}, "sites": [["Na", "3a", 0, 0, 0], ["Pb", "3a", 0, 0, 0.2157], ["Pb", "3a", 0, 0, 0.7209], ["Ga", "3a", 0, 0, 0.5139], ["O", "9b", 0.027, 0.3349, 0.1164], ["O", "9b", 0.0631, 0.6801, 0.2729]], "relaxed_in": "r²SCAN", "before_relaxation": {"source": "a calculated one from the Alexandria database", "space_group": "R3", "cell": {"a": 5.55, "c": 14.865}, "sites": [["Na", "3a", 0, 0, 0], ["Pb", "3a", 0, 0, 0.2163], ["Pb", "3a", 0, 0, 0.7221], ["Ga", "3a", 0, 0, 0.5157], ["O", "9b", 0.0273, 0.335, 0.1178], ["O", "9b", 0.0643, 0.6812, 0.2741]]}}, "values": {"formation_energy_eV_per_atom": -1.383, "energy_above_hull_meV_per_atom": 21, "cohesive_energy_eV_per_atom": 4.04, "band_gap_eV": 0.83, "gap_is_direct": false, "least_direct_gap_eV": 0.91, "density_g_per_cm3": 7.96, "volume_Å3_per_atom": 12.58, "magnetic_order": "none", "formation_energy_with_spin_orbit_eV_per_atom": -1.333, "band_gap_with_spin_orbit_eV": 0.84, "least_direct_gap_with_spin_orbit_eV": 0.91, "dimensions_of_bonding": 3, "is_polar": true, "nearest_neighbours_Å": {"Ga–O": 1.98, "Pb–O": 2.11, "Na–O": 2.23}, "neighbours": {"Na": "6 O (3 at 2.23 and 3 at 2.45 Å) [NaO₆ octahedron, angles 77 to 105°]", "Pb1": "6 O (3 at 2.11 and 3 at 2.28 Å) [PbO₆ octahedron, angles 77 to 105°]", "Pb2": "6 O (3 at 2.16 and 3 at 2.26 Å) [PbO₆ octahedron, angles 71 to 104°]", "Ga": "6 O (3 at 1.98 and 3 at 2.03 Å) [GaO₆ octahedron, angles 81 to 100°]", "O1": "1 Ga at 1.98 Å, 2 Pb at 2.16 and 2.28 Å and 1 Na at 2.45 Å", "O2": "1 Ga at 2.03 Å, 2 Pb at 2.11 and 2.26 Å and 1 Na at 2.23 Å"}, "shortest_distances_of_other_pairs_Å": {"Pb–Ga": 3.02, "Na–Pb": 3.15, "Na–Ga": 3.86, "Pb–Pb": 3.94}, "lowest_mixture_of_other_formulas": [{"formula": "PbO2", "space_group": "P4_2/mnm", "share_of_atoms": 0.45, "formation_energy_eV_per_atom": -0.964, "structure_is_from": "the Materials Project"}, {"formula": "Na2PbO3", "space_group": "C2/c", "share_of_atoms": 0.3, "formation_energy_eV_per_atom": -1.494, "structure_is_from": "the Materials Project"}, {"formula": "Ga2O3", "space_group": "C2/m", "share_of_atoms": 0.25, "formation_energy_eV_per_atom": -2.087, "structure_is_from": "the Materials Project"}], "energy_above_that_mixture_meV_per_atom": 21}, "notes_on_the_results": {"notes": ["Through its 6 O, Na shares a face with 1 Pb, edges with 3 Pb, and corners with 3 Pb and 6 Ga. Through its 6 O, Pb1 shares a face with 1 Na, edges with 3 Ga, and corners with 3 Na and 6 Pb (Pb–O–Pb 125 to 134°). Through its 6 O, Pb2 shares a face with 1 Ga, edges with 3 Na, and corners with 6 Pb (Pb–O–Pb 125 to 134°) and 3 Ga. Through its 6 O, Ga shares a face with 1 Pb, edges with 3 Pb, and corners with 6 Na and 3 Pb.", "No moments survive from a start with parallel spins.", "The band gap is indirect, from the zone-boundary point k = (0, 0.5, 1) to Γ. The least direct gap lies at Γ. Here k is in the reciprocal axes of the conventional cell.", "At its size, the gap in r²SCAN is typically 20 to 40% too narrow, by our tests, and can be under half the real one."]}, "run_times": {"relaxation_and_ground_state": ["The learned potential PET-MAD, first guess at the structure, which DFT may not use (10 atoms): 8 s on 4 vCPUs (AMD EPYC).", "r²SCAN single point, 3 runs (10 atoms): from 9 s (98 k-points) to 22 s (7×7×7 k-mesh) on 4 vCPUs (Intel Xeon), summing to 45 s.", "r²SCAN relaxation (10 atoms, 162 k-points, 5 steps): 12 s on 16 vCPUs (Intel Xeon).", "r²SCAN single point with band energies (10 atoms, 6×6×6 k-mesh, bands at 173 k-points): 16 s on 16 vCPUs (Intel Xeon).", "r²SCAN single point with band energies (10 atoms, 6×6×6 k-mesh, bands at 25 k-points): 20 s on 4 vCPUs (Intel Xeon).", "r²SCAN+SOC single point with band energies (10 atoms, 98 k-points, bands at 10 k-points): 13 s on 16 vCPUs (Intel Xeon).", "Together these used 16 vCPU-minutes."]}}